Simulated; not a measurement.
{"formula": "BaScSe3", "space_group": "C2/m", "property": "orbital make-up of the electronic states", "method": {"name": "r²SCAN+rVV10, with Löwdin's projections of the states", "program": "our DFT code", "known_error": "In our tests on 61 crystals, our DFT code and VASP agreed within 0.05 eV on a centre and 1 point on a share nine times in ten, but another choice of orbitals often changes a share by 10 to 60% of itself, and typically moves a centre by 0.1 eV, or by 0.3 for an early metal's d and 0.7 for a metal's p."}, "notes": ["Our DFT code projects the states on free atoms' orbitals, made orthogonal by Löwdin's method, and our own script averages over energy, so counts and shares are approximate.", "A shell's centre is the mean energy of the middle 80% of its filled states, over all its element's atoms, and its marks are the means around their 10% and 90% points. Its count includes its share of the bonds, so a formally empty shell has one too.", "Energies are from the valence-band top, and states are counted down to −17 eV. A shell may have gaps between its marks, so its centre is a mean and needn't be a level. Weight in a distant band can pull a mark far out, and the centre too.", "The shares of the highest filled and the lowest empty state are means over any states that are degenerate with them. Those within 0.3 eV can differ, since a flatter band nearby can outweigh that state.", "The rest of the states lies in shells that aren't named, such as most elements' outer s, or in no orbital, as between the atoms. Most metals' empty p shells aren't projected on, so their neighbours' counts and shares take in part of that weight.", "The empty d shell of Ba is projected on for the shares, and not for the counts.", "The d shells of Ba and Sc are wide enough to take in part of the neighbours' states, so their weight in the filled states can be too high.", "These states are calculated without spin–orbit coupling, which would split Ba 5p and Se 4p.", "The remaining notes are on the crystal's structure and ground state.", "The gap in r²SCAN+rVV10 is typically 20 to 30% too narrow, by our tests."], "structure": {"cell": {"a": 13.872, "b": 5.635, "c": 7.784, "beta": 106.68}, "sites": [["Ba", "4i", 0.1118, 0, 0.349], ["Sc", "4i", 0.3442, 0, 0.0993], ["Se", "4i", 0.1518, 0, 0.9272], ["Se", "4i", 0.3489, 0, 0.4263], ["Se", "4i", 0.453, 0, 0.842]], "relaxed_in": "r²SCAN+rVV10", "starting_structure": "a calculated one from the Alexandria database"}, "values": {"filled_shells": {"Ba 5p": {"electrons_per_atom": 6.0, "centre_eV": -12.44, "lower_mark_eV": -12.9, "upper_mark_eV": -11.3}, "Sc 3d": {"electrons_per_atom": 1.7, "centre_eV": null, "lower_mark_eV": null, "upper_mark_eV": -0.9}, "Se 4p": {"electrons_per_atom": 4.9, "centre_eV": -1.85, "lower_mark_eV": -4.0, "upper_mark_eV": -0.5}}, "shares_within_0.3_eV_of_the_valence_band_top_percent": {"Se 4p": 90, "Ba 5d": 5, "Sc 3d": 2, "the rest": 3}, "shares_within_0.3_eV_of_the_conduction_band_bottom_percent": {"Sc 3d": 54, "Se 4p": 34, "Ba 5d": 5, "the rest": 7}, "shares_of_the_highest_filled_state_percent": {"Se 4p": 93, "Ba 5d": 3, "Sc 3d": 1, "the rest": 2}, "shares_of_the_lowest_empty_state_percent": {"Se 4p": 45, "Sc 3d": 39, "Ba 5d": 7, "the rest": 9}}, "ground_state": {"method": "r²SCAN+rVV10", "program": "our DFT code", "energy_above_hull_meV_per_atom": 120, "magnetic_order": "none"}, "notes_on_the_results": {"notes": ["Part of Sc 3d lies far down, among the s bands, which pull its lower mark down to −8.0 eV, and can pull its centre too, which comes out at −2.09 eV, so neither is given as a value.", "The highest energy at which Ba 5p holds most of the states is −12.26 eV, and the next band begins 0.10 eV above that."]}, "run_times": {"this_property": ["Our DFT code, r²SCAN+rVV10 single point with density of states, 2 runs (10 atoms, 100 k-points, 968-point k-mesh for the density of states): 38 to 44 s each on 16 vCPUs (AMD EPYC).", "Of these, the runs added for the analysis of the shells (methods run: r²SCAN+rVV10) used 10 vCPU-minutes.", "Of these, the runs added for the analysis of the band edges (methods run: r²SCAN+rVV10) used 12 vCPU-minutes.", "A calculation may also rest on runs that weren't added for it."]}}